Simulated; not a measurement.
{"subject": "Diffusion of one Mo adatom on two layers of pseudomorphic Ru on Ir(111)", "series": ["Adatoms on two layers of pseudomorphic Ru on Ir(111), in which the adatom changes", "Mo adatoms on Ir(111), with a pseudomorphic cap beneath them, in which the cap changes"], "substrate": "The cell has Ir₄₈Ru₃₂ and one adatom, in 10.84 × 10.84 Å at 60°, and is 24.4 Å high. It was cut from the fcc crystal (a = 3.834 Å in r²SCAN+rVV10), with close-packed rows along x, and its lowest 32 atoms are held. The added element's arrangement is a chosen model, begun on the sites that continue the metal's own stacking, and wasn't compared with others, such as mixed, clustered or misfitted ones. The clean slab was relaxed in each semilocal method, also from one random shake, which found nothing lower by over 0.02 eV. No other reconstruction was tried, whatever the real face does.", "method": {"r²SCAN+rVV10": "Plane-wave PAW in the DFT code, with a cutoff of 570 eV (the middle of a smooth one), 3 × 3 k-points centred on Γ, Gaussian smearing of 0.15 eV extrapolated to zero, and a dipole correction. Sites and saddles were run without spin, unless a test of each found a lower magnetic state. Each site and saddle is converged to 0.03 eV/Å on DFT's own forces, and each saddle's DFT curvature along its path is negative or nearly zero, unless a doubt says otherwise. Forces had an SCF tolerance of 1e-6 eV an atom, which is looser than the default. Each energy had the default, and the program's search for lower electronic states.", "PBEsol": "Converged in the same way at its own lattice constant (-0.1%), with a cutoff of 420 eV. Its points began at r²SCAN+rVV10's, and it had no search of its own for other sites or paths.", "RPBE": "Converged in the same way at its own lattice constant (+1.4%), with a cutoff of 420 eV. Its points began at r²SCAN+rVV10's, and it had no search of its own for other sites or paths.", "search": "The learned potential PET-MAD-S v1.6.0, corrected to this case's 13 r²SCAN+rVV10 points, proposed the structures. From 6 unlike places it found 2 sites and traced 2 paths between sites, and 1 exchange with one surface atom, of which DFT followed the lowest if it came within about 0.6 eV of the hops. Every energy here is DFT's, but which sites a saddle joins, and the stability of each point in other directions, rest on that corrected potential. An exchange that DFT didn't follow can still end far below the adatom's lowest site.", "left_out": "The energies have no zero-point or thermal part, and no spin–orbit coupling. The cell is neutral, and the surface has no defects but those named."}, "known_errors": ["No measurement on a strained, capped, alloyed or partly covered metal was compared. Against 87 measured barriers on flat faces, mostly of metals, r²SCAN+rVV10's median error is 26% (0.08 eV), more often too high than too low, which misses our mark of 20%. Between cases that share an adatom or a substrate and differ by over 0.1 eV, it has the right order in 169 of 186 pairs, with a mean error of 47% of the mean difference. The measurements have errors too, and those of different laboratories sometimes differ severalfold. On the 67 that all three have, the median errors are 25% in r²SCAN+rVV10, 26% in PBEsol and 19% in RPBE.", "Against 26 measured adsorption energies of metal atoms, nearly all on metals, r²SCAN+rVV10's median error is 26% (0.53 eV; always guessing the measured median gives 15%), and it binds too strongly in 21. That misses our mark of 10%.", "A harder search from other starts, begun on another potential, was made for 24 random cases of this sort. It changed none of 31 barriers by over 0.03 eV, and 2 more had a value in only one of the searches. Rearranged structures are only met by chance, and it met one over 0.1 eV below the usual search's lowest in 1 of those cases. In one its lowest site was 1.6 eV (20%) higher.", "In 15 random cases on flat metals, two more layers with a finer k-mesh and more vacuum changed barriers by a mean of 0.01 eV (2% of their mean size) and at most 0.03 eV, and adsorption energies by a mean of 0.04 eV (1% or less of their mean size) and at most 0.14 eV. In 1 case the larger cell gave no barrier. In one more the two cells' lowest sites were unlike structures, 2.8 eV apart.", "In 11 random cases on flat metals, a wider cell changed barriers by a mean of 0.01 eV (3% of their mean size) and at most 0.07 eV, and adsorption energies by a mean of 0.04 eV (1% of their mean size) and at most 0.11 eV. In one more the two cells' lowest sites were unlike structures, 1.1 eV apart."], "meanings": "An adsorption energy is from the clean slab and the free atom, and is negative where the atom binds. A barrier for hopping is the highest saddle on the lowest route that was found from the adatom's lowest site to a copy of it, less that site's energy. A structure counts as rearranged, and not as a site, if an atom of the slab has left its place, or if the adatom lies over 2 Å below where it would touch the slab from above (by covalent radii).", "doubts": ["Some of these results are doubtful; see the notes after them."], "energies_eV": {"barrier for hopping, in the easiest direction": {"r²SCAN+rVV10": 0.579, "PBEsol": 0.581, "RPBE": 0.534}, "adsorption energy": {"r²SCAN+rVV10": -5.048, "PBEsol": -6.136, "RPBE": -4.789}}, "agreement_between_methods": ["The barrier for hopping spans 0.047 eV among these 3 methods, or 8% of their mean size.", "The adsorption energy spans 1.347 eV among these 3 methods, or 25% of their mean size.", "They agree on the sign of each energy that more than one of them gives."], "rates_per_second": {"about": "At 25, 100, 250 and 400 °C, for crossing one copy of that saddle from the site that its barrier counts from, by transition-state theory with no tunnelling or recrossing. Every method takes r²SCAN+rVV10's prefactors, which treat the adatom alone, on a held slab, as a quantum harmonic oscillator. The prefactors haven't been checked against measurements, and an error of 0.1 eV in a barrier changes a rate 49-fold at 25 °C and 5.6-fold at 400 °C.", "hopping, in the easiest direction": {"prefactor": "2.9e12, 2.9e12, 2.9e12, 2.9e12 (from vibrations of 3.4, 3.4 and 7.4 THz at the site, and 4.2 and 7.0 THz across the saddle)", "r²SCAN+rVV10": "4.8e2, 4.4e4, 7.7e6, 1.4e8", "PBEsol": "4.5e2, 4.2e4, 7.4e6, 1.3e8", "RPBE": "2.8e3, 1.8e5, 2.1e7, 2.9e8", "fastest_over_slowest": "6.2, 4.3, 2.8, 2.2"}}, "routes_in_r²SCAN+rVV10": {"barrier for hopping, in the easiest direction": "Routes of this height span the whole plane. On the corrected potential one of them has 2 moves, of 1.6 and 1.6 Å, and advances by (1.4, -2.3) Å."}, "sites_and_saddles_in_r²SCAN+rVV10": {"lowest site": {"place": "an hcp hollow (above an atom of the second layer)", "nearest_neighbours_A": "3 Ru at 2.34", "height_over_the_clean_slab's_outermost_atom_A": 1.67, "most_displaced_atom_of_the_slab": "Ru, by 0.14 Å", "adatom's_Bader_charge_e": 0.49, "adatom's_Hirshfeld_moment_muB": 0.0, "change_in_the_work_function_eV": -0.56, "atoms_around_the_adatom_A": "Mo 0.00 0.00 0.00; Ru -1.47 0.85 -1.61; Ru 1.47 0.85 -1.61; Ru 0.00 -1.70 -1.61; Ru 0.00 3.14 -1.66; Ru -2.72 -1.57 -1.66; Ru 2.72 -1.57 -1.66; Ru 0.00 0.00 -3.76"}, "saddle of the hop": {"energy_over_the_lowest_site_eV": 0.579, "place": "0.4 Å from an fcc hollow (above no atom of the second layer)", "nearest_neighbours_A": "2 Ru at 2.26, 1 Ru at 2.55", "height_over_the_clean_slab's_outermost_atom_A": 1.67, "most_displaced_atom_of_the_slab": "Ru, by 0.20 Å", "adatom's_Bader_charge_e": 0.49, "adatom's_Hirshfeld_moment_muB": 0.0, "change_in_the_work_function_eV": -0.52, "adatom's_rough_share_of_the_motion_along_the_path": 0.86, "atoms_around_the_adatom_A": "Mo 0.00 0.00 0.00; Ru 1.10 -1.15 -1.61; Ru -0.44 1.53 -1.61; Ru -1.75 -1.01 -1.55; Ru 2.40 1.38 -1.63; Ru -3.07 1.38 -1.65; Ru -0.34 -3.35 -1.65; Ru 1.01 0.58 -3.73; Ru -1.69 0.57 -3.72; Ru -0.35 -1.75 -3.73"}, "other site 1": {"energy_over_the_lowest_site_eV": 0.551, "place": "an fcc hollow (above no atom of the second layer)", "nearest_neighbours_A": "3 Ru at 2.33", "height_over_the_clean_slab's_outermost_atom_A": 1.69, "most_displaced_atom_of_the_slab": "Ru, by 0.17 Å", "adatom's_Bader_charge_e": 0.52, "adatom's_Hirshfeld_moment_muB": 0.0, "change_in_the_work_function_eV": -0.49, "atoms_around_the_adatom_A": "Mo 0.00 0.00 0.00; Ru 1.47 -0.85 -1.58; Ru -0.01 1.70 -1.59; Ru -1.48 -0.85 -1.58; Ru 2.73 1.58 -1.67; Ru 0.00 -3.16 -1.67; Ru -2.74 1.58 -1.67; Ru 1.35 0.78 -3.75; Ru -1.35 0.78 -3.74; Ru 0.00 -1.56 -3.75"}}, "clean_surface": {"work_function_eV": {"r²SCAN+rVV10": 4.96, "PBEsol": 4.99, "RPBE": 4.68}, "top_layer's_d_band_centre_from_the_Fermi_level_eV": {"r²SCAN+rVV10": {"Ru": -1.55}}}, "free_atom": {"moment_muB": {"r²SCAN+rVV10": 6.0, "PBEsol": 6.0, "RPBE": 6.0}}, "notes_on_the_results": {"doubts": ["For the lowest site, saddle of the hop and other site 1, the program warned in r²SCAN+rVV10 that it couldn't rule out a lower magnetic state."]}, "run_times": ["r²SCAN+rVV10 relaxation of a bulk metal in the DFT code (1 atoms): 12 s on 8 vCPUs (AMD EPYC).", "r²SCAN+rVV10 relaxation of a clean slab (80 atoms): 1,291 s on 16 vCPUs (AMD EPYC).", "search for sites and paths on the learned potential PET-MAD-S v1.6.0 (81 atoms): 176 s on 8 vCPUs (Intel Xeon).", "r²SCAN+rVV10 single points that steer the search in the DFT code, 2 runs (81 atoms): 429 to 457 s each on 16 vCPUs (AMD EPYC).", "search for sites and paths on the learned potential PET-MAD-S v1.6.0, corrected to the DFT points so far, 3 runs (81 atoms): 102 to 413 s each on 8 vCPUs (AMD EPYC).", "r²SCAN+rVV10 points that settle a minimum, and its search for lower states, in the DFT code, 2 runs (81 atoms): 2,181 to 3,881 s each on 16 vCPUs (AMD EPYC, Intel Xeon).", "r²SCAN+rVV10 points that settle a saddle, and its search for lower states, in the DFT code (81 atoms): 3,414 s on 16 vCPUs (Intel Xeon).", "r²SCAN+rVV10 single point of a clean slab, with the search for lower states, in the DFT code (80 atoms): 4,063 s on 16 vCPUs (Intel Xeon).", "r²SCAN+rVV10 states of a free atom in the DFT code (1 atoms): 34 s on 8 vCPUs (AMD EPYC).", "r²SCAN+rVV10 single points for the adatom's vibrations in the DFT code, 2 runs (81 atoms): 605 to 789 s each on 16 vCPUs (Intel Xeon, Intel Xeon Platinum 8488C).", "PBEsol relaxation of a bulk metal in the DFT code (1 atoms): 8 s on 8 vCPUs (AMD EPYC).", "PBEsol relaxation of a clean slab, 2 runs (80 atoms): 29 to 269 s each on 16 vCPUs (AMD EPYC).", "PBEsol single point of a clean slab, with the search for lower states, in the DFT code (80 atoms): 365 s on 16 vCPUs (Intel Xeon).", "PBEsol states of a free atom in the DFT code (1 atoms): 10 s on 8 vCPUs (AMD EPYC).", "PBEsol points that settle a minimum, and its search for lower states, in the DFT code (81 atoms): 619 s on 16 vCPUs (Intel Xeon).", "PBEsol points that settle a saddle, and its search for lower states, in the DFT code (81 atoms): 884 s on 16 vCPUs (AMD EPYC 9755).", "RPBE relaxation of a bulk metal in the DFT code (1 atoms): 9 s on 8 vCPUs (AMD EPYC).", "RPBE relaxation of a clean slab, 2 runs (80 atoms): 22 to 289 s each on 16 vCPUs (AMD EPYC).", "RPBE single point of a clean slab, with the search for lower states, in the DFT code (80 atoms): 307 s on 16 vCPUs (AMD EPYC).", "RPBE states of a free atom in the DFT code (1 atoms): 9 s on 8 vCPUs (AMD EPYC).", "RPBE points that settle a minimum, and its search for lower states, in the DFT code (81 atoms): 461 s on 16 vCPUs (Intel Xeon).", "RPBE points that settle a saddle, and its search for lower states, in the DFT code (81 atoms): 797 s on 16 vCPUs (Intel Xeon)."]}